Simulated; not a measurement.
{"formula": "In2SnTe", "space_group": "I-42d", "property": "Seebeck coefficient against doping and temperature", "of": {"carriers": "electrons"}, "method": {"name": "Boltzmann equation at a constant relaxation time, on r²SCAN's bands with spin–orbit coupling and without rVV10", "program": "The DFT code and BoltzTraP2 26.3.1", "known_error": "In our tests on six undoped semimetals at 300 K, it had the wrong sign in four, and missed the measured coefficients by 9 to 177 μV/K. In later tests with the DFT code on ScAs and WSi₂, whose bands overlap by over 1 eV, it had the right signs, and missed their small coefficients by up to 7 μV/K. In our tests on 18 doped crystals with gaps under 1 eV in r²SCAN, it missed 76 measured coefficients by 24 μV/K in the median, and nine in ten by under 100."}, "notes": ["BoltzTraP2 interpolated the bands from 157 k-points that symmetry leaves distinct, and misses further points near the edges by about 3 meV.", "The undoped values hang on the gap, and the coefficient above all on the assumption that electrons and holes have the same relaxation time.", "Each mass is that of one parabolic band with as many electrons and the same conductivity or Seebeck coefficient. Those are of the electrons alone, and count the undoped crystal's own among them.", "The values without an axis are for grains of all orientations side by side.", "While one sign of carrier conducts, the coefficient depends on how the relaxation time changes with energy, and not on its length. The second set of values has scattering in proportion to the density of states, which in doped crystals missed measurements by more, nearly always falling short, and sometimes had the wrong sign.", "Doping only moves the Fermi level in the static crystal's bands, which is crude at 10²¹ per cm³. Phonon drag and polarons are left out, and whether the crystal can be so doped or so heated isn't calculated.", "The remaining notes are on the crystal's structure and ground state.", "With spin–orbit coupling a gap in r²SCAN+rVV10 is usually too narrow, so it needn't be nearer the real one than the gap without."], "caution": "Some of these results are doubtful; see the notes after them.", "structure": {"cell": {"a": 6.566, "c": 13.315}, "sites": [["In", "8d", 0.2298, 0.25, 0.125], ["Sn", "4a", 0, 0, 0], ["Te", "4b", 0, 0, 0.5]], "relaxed_in": "r²SCAN+rVV10", "starting_structure": "a calculated one from the Alexandria database"}, "values": {"net_doping_per_cm3": [1e+18, 1e+19, 1e+20, 1e+21], "seebeck_coefficient_microvolt_per_K": {"300 K": [-65, -34, null, null], "600 K": [-81, -73, null, null], "900 K": [-83, -116, null, null]}, "seebeck_coefficient_with_scattering_by_density_of_states_microvolt_per_K": {"300 K": [9, 2, null, null], "600 K": [-4, 5, null, null], "900 K": [-8, 6, null, null]}, "seebeck_coefficient_by_axis_microvolt_per_K": {"a": {"300 K": [-64, -34, null, null], "600 K": [-81, -73, null, null], "900 K": [-85, -118, null, null]}, "c": {"300 K": [-65, -34, null, null], "600 K": [-80, -72, null, null], "900 K": [-80, -114, null, null]}}, "conductivity_over_relaxation_time_1e18_per_ohm_m_s": {"300 K": [0.75, 3.4, null, null], "600 K": [1.1, 3.3, null, null], "900 K": [2.0, 3.2, null, null]}, "conductivity_over_relaxation_time_by_axis_1e18_per_ohm_m_s": {"a": {"300 K": [0.73, 3.4, null, null], "600 K": [1.1, 3.2, null, null], "900 K": [1.9, 3.1, null, null]}, "c": {"300 K": [0.79, 3.5, null, null], "600 K": [1.2, 3.4, null, null], "900 K": [2.1, 3.3, null, null]}}, "undoped_seebeck_coefficient_microvolt_per_K": {"300 K": -67, "600 K": -68, "900 K": -75}, "undoped_seebeck_coefficient_with_scattering_by_density_of_states_microvolt_per_K": {"300 K": -22, "600 K": -9, "900 K": -10}, "undoped_seebeck_coefficient_by_axis_microvolt_per_K": {"a": {"300 K": -66, "600 K": -68, "900 K": -76}, "c": {"300 K": -68, "600 K": -67, "900 K": -72}}, "undoped_conductivity_over_relaxation_time_1e18_per_ohm_m_s": {"300 K": 0.38, "600 K": 0.99, "900 K": 1.9}, "undoped_conductivity_over_relaxation_time_by_axis_1e18_per_ohm_m_s": {"a": {"300 K": 0.37, "600 K": 0.96, "900 K": 1.9}, "c": {"300 K": 0.39, "600 K": 1.0, "900 K": 2.0}}, "undoped_carriers_of_each_sign_per_cm3": {"300 K": 3.3e+17, "600 K": 1.6e+18, "900 K": 4.6e+18}, "fermi_level_above_the_conduction_band_bottom_eV": {"300 K": [0.16, 0.39, null, null], "600 K": [0.19, 0.37, null, null], "900 K": [0.24, 0.34, null, null]}, "conductivity_mass_in_electron_masses": {"300 K": [0.038, 0.082, null, null], "600 K": [0.053, 0.086, null, null], "900 K": [0.079, 0.099, null, null]}, "seebeck_mass_in_electron_masses": {"300 K": [0.023, 0.053, null, null], "600 K": [0.034, 0.059, null, null], "900 K": [0.056, 0.082, null, null]}, "highest_power_factor_over_relaxation_time_1e10_W_per_m_K2_s": {"300 K": 0.42, "600 K": 2.9, "900 K": 13}, "doping_at_that_power_factor_per_cm3": {"300 K": 5e+18, "600 K": 2e+19, "900 K": 4e+19}, "seebeck_coefficient_at_that_power_factor_microvolt_per_K": {"300 K": -46, "600 K": -71, "900 K": -134}, "gap_of_these_bands_eV": 0.01}, "ground_state": {"method": "r²SCAN+rVV10", "program": "dft", "energy_above_hull_meV_per_atom": 21, "magnetic_order": "none"}, "notes_on_the_results": {"notes": ["The undoped crystal's own electrons and holes change the coefficient by 10 μV/K or more up to 10¹⁸ per cm³ at 600 K and up to 10¹⁹ at 900 K, and the second set's often at heavier doping and lower temperature too. Those values hang on the gap, and on giving electrons and holes the same relaxation time. r²SCAN usually makes a gap too narrow. HSE06 gives these bands a gap of 0.19 eV.", "The bands have next to no gap or overlap, against a gap of 0.13 eV without spin–orbit coupling. A narrow gap or an overlap can change much with the method, and these results with it.", "Within 0.3 eV of their bottom, the conduction bands have minima at Γ (one valley).", "A null Seebeck coefficient at one doping is where the Fermi level would lie over 0.5 eV beyond the gap, which wasn't calculated.", "The highest power factor is sought among the dopings of 10¹⁷ to 10²¹ per cm³ that give the coefficient the carriers' own sign, and leave the Fermi level within 0.5 eV of the gap. At 600 and 900 K it is still rising at one of those limits. At 300 and 600 K its coefficient is under 100 μV/K in size, so the carriers' own conduction of heat would leave a poor thermoelectric.", "The remaining notes are on the crystal's structure and ground state.", "In r²SCAN+rVV10, a gap as narrow as this crystal's is often half the real one, or less."]}, "run_times": {"this_property": ["r²SCAN single point, 2 runs (8 atoms): 11 s (32 k-points) and 16 s (147 k-points) on 4 vCPUs (AMD EPYC).", "r²SCAN single point with band energies, 3 runs (8 atoms, 75 k-points): from 10 s (bands at 3 k-points) to 28 s (bands at 61 k-points) on 4 vCPUs (AMD EPYC), summing to 50 s.", "r²SCAN+SOC single point with band energies, 4 runs (8 atoms, 75 k-points): from 16 s (bands at 23 k-points) to 43 s (bands at 69 k-points) on 16 vCPUs (AMD EPYC), summing to 1.9 min.", "BoltzTraP2, band interpolation and Boltzmann transport (8 atoms, 12 bands, 157 irreducible k-points): 6 s on 4 vCPUs (AMD EPYC).", "BoltzTraP2, band interpolation and search for valleys (8 atoms, 12 bands, 157 irreducible k-points): 6 s on 4 vCPUs (AMD EPYC).", "Together these used 36 vCPU-minutes."]}}